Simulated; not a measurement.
{"formula": "ZnCN2", "space_group": "I-42d", "property": "surface energy and band edges", "of": {"face": "(3 1 0)", "termination": "Zn, with N at 0.10 Å beneath it as cut"}, "method": {"name": "r²SCAN on a slab, with HSE06 for the band edges that are marked so", "program": "dft", "known_error": "In our tests on ten faces, ionisation energies were on average 0.4 eV off in HSE06 and 0.8 in r²SCAN, and up to 1.1 and 1.7 too low (MgO), and seven faces' affinities 0.3 and 0.4 eV off on average, and up to 0.9 and 1.2; the surface energy is untested."}, "notes": ["The band edges are the crystal's own, and leave out the face's states in the gap.", "The cut breaks 8.0 Zn–N (2.03 Å) bonds per nm², for the two new faces together.", "The slab is bare and stoichiometric. A learned potential (PET-OMat) chose its cut and starting positions, from which r²SCAN relaxed it, with its middle held. A reconstruction may have been missed.", "The remaining notes are on the crystal's structure and ground state.", "The gap in r²SCAN is typically 20 to 30% too narrow, by our tests."], "caution": "Some of these results are doubtful; see the notes after them.", "values": {"surface_energy_J_per_m2": 0.61, "ionisation_energy_eV": 6.28, "electron_affinity_eV": 2.41, "ionisation_energy_hse06_eV": 6.85, "electron_affinity_hse06_eV": 1.95, "gap_at_face_eV": 2.55, "filled_surface_states_above_valence_top_eV": 0.88, "empty_surface_states_below_conduction_bottom_eV": 0.43, "tensile_surface_stress_averaged_over_directions_N_per_m": -0.7, "outer_atoms_move_out_from_slab_middle_A": {"Zn": -0.69}}, "structure": {"cell": {"a": 8.785, "c": 5.412}, "sites": [["Zn", "8d", 0.0464, 0.25, 0.125], ["C", "8d", 0.5686, 0.25, 0.125], ["N", "16e", 0.0724, 0.6913, 0.4201]], "relaxed_in": "r²SCAN", "starting_structure": "a measured one from the Crystallography Open Database", "slab": {"atoms": 96, "thickness_A": 16.7, "surface_cell": {"a": 5.41, "b": 14.15, "gamma": 79.0}}}, "ground_state": {"method": "r²SCAN", "program": "dft", "energy_above_hull_meV_per_atom": 0, "magnetic_order": "none"}, "notes_on_the_results": {"notes": ["Relaxing moves Zn atoms by up to 1.2 Å, so the values are of a face that has rearranged, and may no longer end as it was cut.", "Another cut of this face gives 0.61 J/m².", "The remaining notes are on the crystal's structure and ground state.", "Learned potentials relaxed some other structures of this formula and put them higher, and DFT didn't calculate them, so one may still be lower."]}, "run_times": {"this_property": ["The learned potential PET-OMat, screening and relaxations of candidate slabs, 3 runs (at most 128 atoms): from 4.7 min (1 face) to 14 min (12 faces) on 16 vCPUs, summing to 25 min.", "r²SCAN relaxation in a fixed cell, 8 runs (cell with vacuum): from 77 s (32 atoms, 9 k-points, 6 steps) to 14 min (96 atoms, 9 k-points, 7 steps) on 16 vCPUs, summing to 36 min.", "r²SCAN single point, 7 runs: from 6 s (16 atoms, 4×4×4 k-mesh) to 76 s (64 atoms, 3 k-points, cell with vacuum) on 4 vCPUs (AMD EPYC), summing to 3.4 min.", "r²SCAN single point, 8 runs (cell with vacuum): from 32 s (48 atoms, 12 k-points) to 2.8 min (96 atoms, 8 k-points) on 16 vCPUs, summing to 9.9 min.", "r²SCAN single point with band energies, 4 runs (cell with vacuum): from 2.0 min (48 atoms, 16 k-points, bands at 26 k-points) to 12 min (96 atoms, 8 k-points, bands at 18 k-points) on 16 vCPUs (AMD EPYC), summing to 31 min.", "r²SCAN single point with band energies (16 atoms, 45 k-points, bands at 1 k-point): 10 s on 4 vCPUs (AMD EPYC).", "HSE06 single point with band energies (16 atoms, 45 k-points, bands at 3 k-points): 61 s on 16 vCPUs (AMD EPYC).", "HSE06 single point, 4 runs (cell with vacuum): from 3.7 min (64 atoms, 3 k-points) to 11 min (48 atoms, 6 k-points) on 16 vCPUs (AMD EPYC), summing to 30 min.", "Together these used 36 vCPU-hours.", "These runs were for 4 cuts of its faces together."]}}